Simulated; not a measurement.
{"film": "amorphous In–Sn oxide (In:Sn = 9:1)", "defect": "one added H", "series": "Added H atoms in amorphous In–Sn oxide (In:Sn = 9:1), from site to site", "method": "Plane-wave PAW DFT in our DFT code, at the one k-point (¼, ¼, ¼) and at the film's own fixed lattice. r²SCAN found the structures, with the middle of a smooth cutoff at 330 eV in the searches and then at 540 eV. HSE06, DD-PBE0 and HISS are single points at those structures, at 510 eV. DD-PBE0 has 1/ε∞ = 0.242 of exact exchange, by the film's calculated ε∞, and HISS is a double range-separated hybrid. An even number of electrons was relaxed without spin, and then tested for a lower magnetic state in r²SCAN, but in the hybrids only at saddles with a narrow gap. \"HSE06, relaxed\" is no single point, but has each structure converged again in HSE06. At each charge DFT relaxed starting structures about the site, and for a full shell that stayed there a learned potential proposed more. The lowest form at the site was taken, which needn't be the lowest in the cell. Where hops were searched, it then settled, step by step, into any lower minimum that it reaches with its electrons kept, either over less than 0.2 eV or, if that minimum is no hop away, by a way no higher than its lowest hop. Values are for the settled form unless they say otherwise. H was searched throughout one sphere, of radius 3.5 Å about an O, so its forms lie at different places. At +1 it's a hydroxyl. At −1 it was searched as H⁻ on metal, and separately as a hydroxyl beside two electrons that metals trap within 4.2 Å of the H, and a level takes the lower of those in each method unless it says otherwise. That second search mostly began by drawing two metals together as the O between them made way, or by making room for a lone pair on any Sn, Sb or Ge. It had no learned potential, hops or settling, so how fast its form arises is unknown, and charge 0 wasn't started from it. A hop moves an O or H by over 1.5 Å to another site, or changes what an H is bonded to. It keeps any trapped electrons at every minimum and saddle on its way, and in r²SCAN has a barrier back of at least 0.15 eV. Its barrier is r²SCAN's highest saddle over the start, with no zero-point energy or correction for images. Where it has several, those within 0.1 eV of that one were tested too, and some lower ones, as where its prefactor is large. Its rate adds the waiting time over any of them that lengthens the wait by a quarter or more in some method. An untested one may still be the slowest. A rate is along that one way, and counts no time in any minimum but the start. A hop's end may fall further. A single hop may be undone, so these aren't the activation energies of diffusion. Climbing-image nudged elastic bands (NEBs) ran towards the likeliest neighbouring minima. A saddle was sought at each hump, and any that converged was relaxed down both sides, until saddles, or NEBs with no hump, joined the two ends, or a few rounds had run. The lowest hops found are given, with each sort of end in turn. Rates are from harmonic transition-state theory with quantum modes and no thermal expansion, times Skodje and Truhlar's tunnelling factor for a parabolic barrier. A prefactor is one saddle's rate divided by exp(−barrier/kT), so it includes the zero-point energy, which the barrier leaves out. Every method's rate has r²SCAN's prefactor, in which any other mode within 15 cm⁻¹ of zero counts as 15. The modes are the whole cell's, at the lower cutoff. Structures and charges are r²SCAN's. A metal counts as bonded to O and to H within 2.65 and 2.45 Å for In and 2.6 and 2.35 Å for Sn. A bond to O is broken or made if it passes that by 0.15 Å on both sides. Coordinates are in Å from the O, the vacant site, the H or the middle of two H.", "film's_making": "The film is modelled by 6 cubic and periodic cells of 153 atoms, with no surface and no hydrogen of their own. They're fully oxidised (In at +3, Sn at +4), so no cation dopes them, and they have no carriers. A learned potential cooled each from a melt, at 30 K/ps from 1,900 to 700 K, at no pressure. Its cations began mixed at random, and cells so small can't show whether they would separate. 6 more of this film's cells were dropped for beginning to crystallise. r²SCAN relaxed the cells to zero pressure, though a cube keeps a shear stress, mostly of 1 to 2 GPa, and aged them: it put a vacancy (neutral, and +2) or a proton at each O, or a hydride beside each metal atom, relaxed, undid that and relaxed again, and kept forms that were over 0.04 eV lower with no O–O or metal–metal bond. A wider search can still find lower ones. A sputtered or ALD film isn't made so, and its structure may differ.", "known_errors": "A random sample of defects was repeated, across some tens of amorphous oxides of In or Sn with various other cations. At the same structures, 55 r²SCAN barriers differed in VASP by 0.04 eV (root mean square; 5% of their mean). Against the RPA at the same structures, 227 barriers differed by 14% of their mean in r²SCAN, 8% in HSE06, 7% in DD-PBE0 and 18% in HISS (root mean squares). On average r²SCAN's were 7% lower, and HISS's 7% higher. The following tests are of the same methods in amorphous In–Ga–Zn oxides, and not in this film. At 34 sites r²SCAN's search was repeated with twice the effort and another seed. Of their 50 lowest barriers, 37 stayed within 0.05 eV. The rest moved by a median of 24%, and three several-fold, mostly as the defect began in another form. At the full cutoff and with opposite finite differences, 12 hops' r²SCAN prefactors moved by 0.08 of a decade (root mean square; 20%), but the harmonic approximation itself wasn't tested. Converged again in cells eight times as large, in r²SCAN at the lower cutoff, 61 barriers moved by 0.10 eV (root mean square; 12% of their mean), and most where the defect rearranges the film widely. Nine more had saddles whose filled level lay over r²SCAN's conduction edge or within 0.3 eV of it, and at least four of those ionised. Even with their electrons kept at the defect, the nine fell by 25% on average (17% in HSE06 at those structures), and two by over 75%. ", "lab_check": "Nothing that this method gives for defects in this film has been checked against measurements. Against six measured amorphous oxides with Sn or Mg, HSE06's gaps were on average 31% too narrow, and HISS's and DD-PBE0's 12 and 15% off (root mean squares). What follows is of the same method in oxides of In, Ga and Zn alone. We found no measurement of single hops in a film, or of H⁻'s, so only H⁺'s long-range diffusion was tested. For H⁺ in crystalline In₂O₃, HSE06's diffusivity at 450 °C was 6 times the measured one, within our bar of 30 times, but its activation energy was 44% (0.21 eV) too high, which misses our bar of 25%. In amorphous InGaZnO₄, HSE06's diffusivity (a geometric mean of eight cells) was off from four measured ones by a factor of 12 (from the logarithms' root mean square), within the bar of 30, being about 12 times too low at 100 °C and 19 times too high at 400. Its activation energy was 54% (0.44 eV) over the slope through those four, which misses the bar of 25%, and the other methods' were 46 to 68% over. The search was widened after the first comparison, in which HSE06 had a factor of 14 and 61%. The four are from one study, by way of a later paper's figure, of films rich in H whose ratio we took to be 1:1:1, and don't lie on one line: deuterium's slope up to 200 °C is 0.89 eV, and H's from 300 °C is 1.29. In crystalline ZnO, where we set no bar as measured slopes disagree, HSE06's diffusivity at 300 °C was about 85 times two measured ones, which traps may lower. Models of films' anneals and transistors' drift that were built on like calculations have missed their tests against measurements.", "cell": {"atoms": "In54 Sn6 O93", "side_Å": 12.55, "film's_density_g/cm³": 6.94}, "site": "cell 5, site 128, an O that was chosen at random, apart from its cell's others", "charges": [{"charge": "+1", "start": {"hydrogen_is": "a hydroxyl", "hydrogen": [{"nearest_O_Å": 0.976, "next_O_Å": 2.29, "between_those_O_Å": 3.1, "nearest_O's_metals": "In at 2.24 Å (5 O), Sn at 2.29 Å (6 O), In at 2.47 Å (6 O)", "Bader_charge_e": 0.59}]}, "search": "22 relaxations at neighbouring places, 20 NEBs and 26 saddles", "hops": [{"hop": "the proton moves to another O", "saddles_on_the_way": 1, "H_moves_Å": [0.99], "film's_change": {"furthest_move": "O by 0.51 Å", "move_over_0.5_Å": "1 O", "bonds_broken": "1 In–O"}, "saddle": {"its_unstable_mode_moves_most": "H", "hydrogen": [{"nearest_O_Å": 1.234, "next_O_Å": 1.25, "between_those_O_Å": 2.46, "nearest_O's_metals": "Sn at 2.10 Å (6 O), In at 2.22 Å (6 O), Sn at 2.38 Å (6 O)", "Bader_charge_e": 0.61}], "atoms_within_3.5_Å_of_the_moving_H_xyz": "H 0.00 0.00 0.00; O -0.32 0.34 -1.14; O 0.03 -0.46 1.16; Sn -1.14 -2.19 0.48; Sn -2.27 1.00 -0.76; O 0.11 -2.33 -1.17; O 2.21 1.59 -0.23; O -2.61 -0.99 -0.43; In 0.74 2.22 -1.67; In 1.95 -1.12 1.80; O -2.46 0.89 1.52; In -0.83 1.03 2.83; Sn -0.03 -1.29 -2.86; O 2.67 -1.68 0.00; O 0.19 2.66 1.68; O -1.30 2.76 -1.12; In 3.04 -0.25 -1.40; O 1.62 -0.09 -2.97", "imaginary_wavenumber_cm⁻¹": 1032}, "end": {"hydrogen_is": "a hydroxyl", "hydrogen": [{"nearest_O_Å": 0.991, "next_O_Å": 1.84, "between_those_O_Å": 2.77, "nearest_O's_metals": "Sn at 2.15 Å (6 O), In at 2.25 Å (6 O), Sn at 2.38 Å (6 O)", "Bader_charge_e": 0.61}]}, "end_over_the_start_eV": {"r²SCAN": 0.24, "HSE06": 0.2, "DD-PBE0": 0.2, "HISS": 0.15, "HSE06, relaxed": 0.21}, "barrier_eV": {"r²SCAN": 0.44, "HSE06": 0.46, "DD-PBE0": 0.46, "HISS": 0.52, "HSE06, relaxed": 0.46}, "barrier's_range_across_methods": {"eV": 0.08, "percent_of_their_mean": 17}, "zero-point_change_eV": -0.13, "rates": {"100 °C": {"prefactor_THz": 3700.0, "log10_of_the_rate_per_second": {"r²SCAN": 9.6, "HSE06": 9.4, "DD-PBE0": 9.4, "HISS": 8.5, "HSE06, relaxed": 9.4}, "range_in_decades": 1.1, "H's_rate_over_D's": 4.5}, "250 °C": {"prefactor_THz": 1100.0, "log10_of_the_rate_per_second": {"r²SCAN": 10.8, "HSE06": 10.6, "DD-PBE0": 10.6, "HISS": 10.0, "HSE06, relaxed": 10.6}, "range_in_decades": 0.8, "H's_rate_over_D's": 3.0}, "400 °C": {"prefactor_THz": 550.0, "log10_of_the_rate_per_second": {"r²SCAN": 11.4, "HSE06": 11.3, "DD-PBE0": 11.3, "HISS": 10.8, "HSE06, relaxed": 11.3}, "range_in_decades": 0.6, "H's_rate_over_D's": 2.4}}}, {"hop": "the proton moves to another O", "saddles_on_the_way": 2, "H_moves_Å": [3.16], "film's_change": {"furthest_move": "In by 0.38 Å", "bonds_broken": "1 In–O"}, "saddle": {"its_unstable_mode_moves_most": "H", "hydrogen": [{"nearest_O_Å": 1.194, "next_O_Å": 1.25, "between_those_O_Å": 2.37, "nearest_O's_metals": "In at 2.09 Å (4 O), Sn at 2.29 Å (6 O), In at 2.31 Å (6 O)", "Bader_charge_e": 0.6}], "atoms_within_3.5_Å_of_the_moving_H_xyz": "H 0.00 0.00 0.00; O 0.84 0.63 -0.57; O -0.95 -0.80 0.01; Sn -0.14 -0.96 -1.91; O -0.87 0.96 2.06; In 0.06 2.41 0.68; In -0.64 -1.68 1.97; O -1.52 2.11 -0.69; O 1.39 -2.15 -1.15; In 2.85 0.12 -0.37; In -2.87 0.59 0.16; O -1.61 0.27 -2.74", "imaginary_wavenumber_cm⁻¹": 904}, "end": {"hydrogen_is": "a hydroxyl", "hydrogen": [{"nearest_O_Å": 0.977, "next_O_Å": 1.93, "between_those_O_Å": 2.69, "nearest_O's_metals": "Sn at 2.14 Å (6 O), In at 2.24 Å (5 O), In at 2.58 Å (5 O)", "Bader_charge_e": 0.59}]}, "end_over_the_start_eV": {"r²SCAN": 0.22, "HSE06": 0.18, "DD-PBE0": 0.18, "HISS": 0.17, "HSE06, relaxed": 0.17}, "barrier_eV": {"r²SCAN": 0.55, "HSE06": 0.55, "DD-PBE0": 0.55, "HISS": 0.61, "HSE06, relaxed": 0.54}, "barrier's_range_across_methods": {"eV": 0.07, "percent_of_their_mean": 13}, "zero-point_change_eV": -0.11, "other_saddles_that_slow_it": [{"over_r²SCAN's_highest_eV": {"r²SCAN": -0.02, "HSE06": -0.02, "DD-PBE0": -0.02, "HISS": -0.08}, "imaginary_wavenumber_cm⁻¹": 295, "zero-point_change_eV": -0.02, "prefactor_THz": {"100 °C": 13.0, "250 °C": 12.0, "400 °C": 12.0}}], "rates": {"100 °C": {"prefactor_THz": 200.0, "log10_of_the_rate_per_second": {"r²SCAN": 5.8, "HSE06": 5.9, "DD-PBE0": 5.9, "HISS": 5.6, "HSE06, relaxed": 6.0}, "range_in_decades": 0.4, "H's_rate_over_D's": 1.7}, "250 °C": {"prefactor_THz": 62.0, "log10_of_the_rate_per_second": {"r²SCAN": 7.8, "HSE06": 7.9, "DD-PBE0": 7.8, "HISS": 7.6, "HSE06, relaxed": 7.9}, "range_in_decades": 0.3, "H's_rate_over_D's": 1.7}, "400 °C": {"prefactor_THz": 34.0, "log10_of_the_rate_per_second": {"r²SCAN": 8.9, "HSE06": 9.0, "DD-PBE0": 8.9, "HISS": 8.7, "HSE06, relaxed": 9.0}, "range_in_decades": 0.3, "H's_rate_over_D's": 1.6}}, "notes": ["Its rates, and H's over D's (in r²SCAN), count the other saddle given too, while the barrier and the prefactor beside them are those of r²SCAN's highest alone. A height over it is from single points at both saddles, as the search left them, with spin tested only at a narrow gap. Relaxed HSE06 takes HSE06's."]}, {"hop": "the proton moves to another O", "saddles_on_the_way": 1, "H_moves_Å": [0.98], "film's_change": {"furthest_move": "O by 0.50 Å", "bonds_broken": "1 In–O", "bonds_made": "1 In–O"}, "saddle": {"its_unstable_mode_moves_most": "H", "hydrogen": [{"nearest_O_Å": 1.235, "next_O_Å": 1.27, "between_those_O_Å": 2.48, "nearest_O's_metals": "In at 2.19 Å (6 O), In at 2.32 Å (5 O), Sn at 2.38 Å (6 O)", "Bader_charge_e": 0.6}], "atoms_within_3.5_Å_of_the_moving_H_xyz": "H 0.00 0.00 0.00; O 0.84 0.71 -0.56; O -0.62 -0.78 0.78; In 1.34 -1.52 1.38; O -0.69 2.25 1.30; Sn 1.34 2.06 1.34; O -1.48 0.06 -2.37; In -0.17 1.81 -2.16; In 2.05 -0.75 -1.90; O 1.87 0.33 2.22; In -1.67 0.54 2.35; O 1.98 -2.17 -0.42; O -0.58 -2.52 -1.63; Sn -1.88 -2.47 -0.03", "imaginary_wavenumber_cm⁻¹": 1123}, "end": {"hydrogen_is": "a hydroxyl", "hydrogen": [{"nearest_O_Å": 0.996, "next_O_Å": 1.83, "between_those_O_Å": 2.78, "nearest_O's_metals": "In at 2.19 Å (6 O), In at 2.32 Å (5 O), Sn at 2.56 Å (6 O)", "Bader_charge_e": 0.61}]}, "end_over_the_start_eV": {"r²SCAN": 0.37, "HSE06": 0.37, "DD-PBE0": 0.37, "HISS": 0.38, "HSE06, relaxed": 0.37}, "barrier_eV": {"r²SCAN": 0.59, "HSE06": 0.65, "DD-PBE0": 0.65, "HISS": 0.77, "HSE06, relaxed": 0.64}, "barrier's_range_across_methods": {"eV": 0.18, "percent_of_their_mean": 27}, "zero-point_change_eV": -0.14, "rates": {"100 °C": {"prefactor_THz": 1600.0, "log10_of_the_rate_per_second": {"r²SCAN": 7.2, "HSE06": 6.4, "DD-PBE0": 6.4, "HISS": 4.8, "HSE06, relaxed": 6.5}, "range_in_decades": 2.4, "H's_rate_over_D's": 4.5}, "250 °C": {"prefactor_THz": 430.0, "log10_of_the_rate_per_second": {"r²SCAN": 9.0, "HSE06": 8.4, "DD-PBE0": 8.4, "HISS": 7.2, "HSE06, relaxed": 8.5}, "range_in_decades": 1.7, "H's_rate_over_D's": 3.0}, "400 °C": {"prefactor_THz": 220.0, "log10_of_the_rate_per_second": {"r²SCAN": 9.9, "HSE06": 9.5, "DD-PBE0": 9.5, "HISS": 8.6, "HSE06, relaxed": 9.5}, "range_in_decades": 1.3, "H's_rate_over_D's": 2.4}}}]}, {"charge": "−1", "start": {"hydrogen_is": "H on metal", "hydrogen": [{"nearest_O_Å": 2.302, "its_metals": "Sn at 1.72 Å (5 O)", "Bader_charge_e": -0.36}]}, "search": "22 relaxations at neighbouring places, 12 NEBs and 19 saddles", "ionising": "It can give electrons to the conduction band, as it becomes a hydroxyl. In r²SCAN the lowest such way found has its top 0.48 eV over the start. That is only an upper bound, and has no rate, since the band lies well over its true edge at this k-point. That way is lower than any hop that was found at this charge, so in r²SCAN it would probably ionise first.", "hops": [{"hop": "H moves among the metals", "saddles_on_the_way": 1, "H_moves_Å": [1.99], "film's_change": {"furthest_move": "O by 0.62 Å", "move_over_0.5_Å": "1 O"}, "saddle": {"its_unstable_mode_moves_most": "H", "hydrogen": [{"nearest_O_Å": 2.253, "its_metals": "In at 1.97 Å (5 O), In at 2.42 Å (5 O)", "Bader_charge_e": -0.44}], "atoms_within_3.5_Å_of_the_moving_H_xyz": "H 0.00 0.00 0.00; In 1.32 -0.17 -1.45; O 0.92 0.22 2.04; O -1.23 0.49 -1.89; Sn -1.71 -1.34 -0.98; In -1.27 2.02 -0.44; O 0.07 -1.91 -1.72; O -1.89 1.61 1.57; O 2.82 -0.90 -0.03; O 1.72 1.88 -1.74; O -1.87 -1.62 1.89; O 0.37 3.07 0.82; Sn -0.10 1.96 2.55; In -0.13 -1.51 3.00; O -3.33 -0.54 -0.21; O 0.70 -2.99 1.66", "imaginary_wavenumber_cm⁻¹": 287}, "end": {"hydrogen_is": "H on metal", "hydrogen": [{"nearest_O_Å": 2.254, "its_metals": "In at 1.94 Å (6 O), In at 1.98 Å (5 O)", "Bader_charge_e": -0.43}]}, "end_over_the_start_eV": {"r²SCAN": 0.56, "HSE06": 0.65, "DD-PBE0": 0.65, "HISS": 0.78, "HSE06, relaxed": 0.65}, "barrier_eV": {"r²SCAN": 0.72, "HSE06": 0.79, "DD-PBE0": 0.79, "HISS": 0.93, "HSE06, relaxed": 0.78}, "barrier's_range_across_methods": {"eV": 0.21, "percent_of_their_mean": 26}, "zero-point_change_eV": -0.1, "rates": {"100 °C": {"prefactor_THz": 240.0, "log10_of_the_rate_per_second": {"r²SCAN": 4.7, "HSE06": 3.7, "DD-PBE0": 3.7, "HISS": 1.9, "HSE06, relaxed": 3.8}, "range_in_decades": 2.8, "H's_rate_over_D's": 2.0}, "250 °C": {"prefactor_THz": 140.0, "log10_of_the_rate_per_second": {"r²SCAN": 7.2, "HSE06": 6.5, "DD-PBE0": 6.5, "HISS": 5.2, "HSE06, relaxed": 6.6}, "range_in_decades": 2.0, "H's_rate_over_D's": 1.6}, "400 °C": {"prefactor_THz": 100.0, "log10_of_the_rate_per_second": {"r²SCAN": 8.7, "HSE06": 8.1, "DD-PBE0": 8.1, "HISS": 7.1, "HSE06, relaxed": 8.2}, "range_in_decades": 1.6, "H's_rate_over_D's": 1.5}}}]}], "note_on_the_runs": "A run of rough relaxations has up to four, with the time of all and the steps of the longest.", "run_times": ["rough r²SCAN relaxations of a search, in our DFT code, 12 runs (154 atoms): 172 to 778 s each on 4 vCPUs (AMD EPYC, Intel Xeon).", "rough r²SCAN bands, with their saddles and descents, in our DFT code, 32 runs (154 atoms): 470 to 5,670 s each on 4 vCPUs (AMD EPYC, Intel Xeon).", "r²SCAN saddle search and single point, in our DFT code, 5 runs (154 atoms): 221 to 723 s each on 8 vCPUs (AMD EPYC, Intel Xeon).", "single points in HSE06, DD-PBE0, HISS, with the search for lower states, in our DFT code, 5 runs (154 atoms): 37 to 50 s each on one H100.", "HSE06 saddle search and single point, in our DFT code, 2 runs (154 atoms): 1,056 to 1,304 s each on 16 vCPUs (AMD EPYC).", "r²SCAN relaxation and single point, in our DFT code, 4 runs (154 atoms): 200 to 442 s each on 8 vCPUs (AMD EPYC, Intel Xeon).", "HSE06 relaxation and single point, in our DFT code, 2 runs (154 atoms): 487 to 795 s each on 16 vCPUs (AMD EPYC).", "the whole cell's rough r²SCAN force constants, by finite differences, in our DFT code, 3 runs (154 atoms): 168 to 177 s each on one H100.", "single points in HSE06, DD-PBE0, HISS, with the search for lower states, in our DFT code, 3 runs (154 atoms): 762 to 1,310 s each on 16 vCPUs (AMD EPYC, Intel Xeon).", "HSE06 relaxation and single point, in our DFT code, 2 runs (154 atoms): 23 s each on one H100.", "the whole cell's rough r²SCAN force constants, by finite differences, in our DFT code, 4 runs (154 atoms): 2,569 to 3,917 s each on 16 vCPUs (AMD EPYC).", "HSE06 saddle search and single point, in our DFT code, 2 runs (154 atoms): 29 to 32 s each on one H100.", "single points in r²SCAN, HSE06, DD-PBE0, HISS, with the search for lower states, in our DFT code, 2 runs (154 atoms): 40 to 70 s each on one H100."]}